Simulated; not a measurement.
{"material": "amorphous B₃₃Si₂₇Ti₂₁Zr₁₉ oxide", "family": "silicate glasses and oxynitrides", "design": {"base": "B", "second": "Ti", "second_percent": 21, "third": "Si", "third_percent": 27, "fourth": "Zr", "fourth_percent": 19, "nitrogen": 0}, "nominal_atomic_percent": {"B": 11.64, "O": 64.73, "Si": 9.52, "Ti": 7.41, "Zr": 6.7}, "method": "One cell of this glass, which learned potentials quenched from the melt and DFT then relaxed. One cell's values scatter about the glass's. Springs kept the hot anions from pairing. So fast a quench leaves more disorder than a real glass has, and the composition may really crystallise or unmix. VASP then calculated the cells in r²SCAN+rVV10 at one k-point, without spin. A cell counts as relaxed if no force is over 0.15 eV/Å. A learned potential proposes how the ions follow a strain or a field, and directions in which it slides are pinned. That can leave one cell's modulus a fifth too high. The moduli are Voigt's averages, an upper bound. Neighbours are counted within 1.32 times the cation's usual distance to its three nearest anions, and their means are over the cations. The mean bond length averages each kind of bond's median. The formation energy is from the elements' crystals and molecules, whose runs had their own cutoff and k-meshes, with no correction. The electrons' responses are plain r²SCAN's. The spectrum is of independent electrons on a finer mesh, with the empty bands raised by HSE06's shift. Tauc's line is fitted where α is 30,000 to 200,000 per cm, and no gap is given where it ends well below the cells' lowest transitions. The index is at 633 nm, from ε∞ in a finite field, with that spectrum's dispersion.", "check_against_measurements": {"summary": "Against measurements on dense films and bulk glasses of oxides and oxynitrides, this method's mean error, and its root-mean-square error in a change, were: density 1% low and 5% (45 cases); Young's modulus 18% low and 21% (29 cases); index 1% high and 3% (34 cases); dielectric constant κ 3% low and 37% (76 cases); Tauc gap 13% low and 23% (31 cases, and 1 with no value). Over amorphous materials of all sorts, they were 1% high and 2% for 50 bond lengths, and 1% high and 13% for 53 coordination numbers. No formation energy or thermal conductivity was compared.", "properties": {"density": {"bar": "met", "least_change_taken_as_resolved": "12%"}, "Young's modulus": {"bar": "missed, with an error in a change of 21% (23% among films), against a bar of 11% and 64% for predicting no change", "least_change_taken_as_resolved": "26%"}, "refractive index": {"bar": "missed, with an error in a change of 4.1% among films, against a bar of 3.5% and 19% for predicting no change", "least_change_taken_as_resolved": "7%"}, "dielectric constant κ": {"bar": "missed, with an error in a change of 37% (45% among films), against a bar of 15% and 90% for predicting no change", "least_change_taken_as_resolved": "57%"}, "Tauc gap": {"bar": "missed, with an error in a change of 23%, against a bar of 9% and 39% for predicting no change", "least_change_taken_as_resolved": "26%"}, "mean bond length": {"bar": "missed, with an error in a change of 2.7% among films, against a bar of 2% and 22% for predicting no change", "least_change_taken_as_resolved": "4%"}, "mean coordination number": {"bar": "missed, with an error in a change of 13% (15% among films), against a bar of 10% and 69% for predicting no change", "least_change_taken_as_resolved": "17%"}}}, "atoms_in_the_cell": {"B": 12, "O": 66, "Si": 10, "Ti": 7, "Zr": 7}, "density_g_per_cm3": 3.157, "youngs_modulus_gpa": 74.641, "mean_coordination": 4.361, "mean_bond_length_angstrom": 1.755, "formation_energy_ev_per_atom": -3.012, "bulk_modulus_gpa": 60.552, "shear_modulus_gpa": 28.829, "failures": [], "structure_from_the_learned_potential": {"cubic_cell_side_angstrom": 10.88, "positions_angstrom": {"B": [[4.529, 1.978, 0.762], [4.888, 8.029, 9.797], [4.451, 4.195, 10.213], [0.588, 10.578, 1.177], [8.587, 3.078, 5.708], [3.697, 5.695, 5.191], [8.409, 7.87, 10.638], [2.02, 1.724, 0.928], [8.621, 8.586, 6.415], [10.578, 6.534, 1.867], [5.067, 1.318, 8.379], [0.567, 8.207, 0.182]], "O": [[9.287, 9.701, 5.947], [3.627, 8.474, 3.023], [9.1, 9.528, 3.502], [4.69, 1.181, 7.073], [3.372, 1.89, 1.408], [0.44, 8.273, 7.087], [7.212, 3.256, 1.066], [10.326, 0.3, 0.74], [7.603, 3.735, 6.561], [2.464, 2.197, 8.086], [8.527, 7.585, 9.315], [1.406, 8.762, 4.378], [5.637, 1.118, 0.863], [0.383, 5.768, 5.571], [9.962, 7.215, 2.899], [7.933, 7.052, 0.708], [9.962, 10.232, 9.153], [2.133, 10.393, 8.728], [1.857, 1.435, 10.469], [7.524, 1.054, 2.683], [10.303, 2.55, 8.591], [10.733, 7.113, 0.632], [7.735, 2.472, 4.648], [2.693, 1.385, 5.003], [1.441, 5.858, 8.085], [1.184, 2.809, 1.483], [0.366, 0.47, 7.102], [3.212, 4.654, 10.22], [9.602, 3.121, 2.213], [9.174, 7.38, 6.03], [8.036, 3.644, 9.39], [3.168, 6.921, 5.075], [6.75, 10.74, 5.231], [4.906, 3.015, 10.829], [5.494, 4.77, 9.545], [4.978, 2.48, 4.872], [6.605, 9.639, 1.927], [8.101, 0.851, 10.438], [7.517, 8.688, 7.173], [4.904, 0.324, 3.182], [0.713, 3.089, 6.365], [8.733, 9.159, 0.273], [3.927, 7.415, 9.06], [6.894, 7.114, 3.538], [6.812, 4.448, 3.481], [0.826, 9.256, 1.043], [10.346, 4.062, 10.668], [4.935, 5.962, 2.157], [1.532, 0.496, 1.81], [9.211, 1.879, 6.317], [4.727, 8.319, 0.238], [6.077, 8.351, 9.226], [3.017, 4.646, 5.648], [2.46, 6.842, 0.871], [9.797, 5.187, 8.223], [10.536, 0.931, 4.118], [5.161, 3.947, 6.952], [0.979, 8.16, 9.774], [4.259, 0.83, 9.383], [1.019, 3.65, 3.935], [6.178, 2.041, 8.716], [0.109, 5.256, 2.017], [3.774, 9.475, 5.445], [6.883, 6.152, 7.787], [9.488, 3.99, 5.118], [5.074, 5.486, 4.784]], "Si": [[5.947, 5.84, 3.386], [7.204, 7.622, 8.346], [9.662, 3.913, 9.204], [2.639, 0.989, 9.143], [2.995, 8.438, 4.515], [6.143, 0.255, 2.198], [10.787, 3.809, 1.323], [9.26, 10.605, 10.537], [0.203, 4.189, 5.197], [10.654, 1.951, 7.135]], "Ti": [[10.873, 6.405, 7.262], [7.892, 2.969, 2.671], [7.01, 2.301, 10.39], [6.548, 4.399, 8.107], [3.931, 7.431, 1.603], [6.124, 3.708, 5.286], [0.538, 9.797, 8.127]], "Zr": [[2.374, 6.464, 9.724], [1.293, 1.701, 3.585], [10.409, 8.335, 4.629], [7.956, 8.277, 2.332], [8.57, 0.379, 4.672], [3.265, 2.79, 6.368], [4.824, 0.251, 5.157]]}}, "structure_relaxed_by_dft": {"cubic_cell_side_angstrom": 10.867, "positions_angstrom": {"B": [[4.546, 1.938, 0.74], [4.869, 8.07, 9.809], [4.467, 4.171, 10.216], [0.599, 10.557, 1.144], [8.55, 3.078, 5.7], [3.669, 5.693, 5.161], [8.426, 7.805, 10.659], [2.026, 1.693, 0.927], [8.578, 8.585, 6.47], [10.596, 6.551, 1.87], [5.047, 1.351, 8.362], [0.593, 8.179, 0.094]], "O": [[9.266, 9.688, 5.995], [3.585, 8.471, 3.022], [9.083, 9.486, 3.557], [4.662, 1.205, 7.057], [3.382, 1.841, 1.37], [0.458, 8.267, 6.99], [7.254, 3.225, 1.057], [10.277, 0.263, 0.786], [7.562, 3.74, 6.548], [2.435, 2.191, 8.08], [8.55, 7.515, 9.331], [1.38, 8.757, 4.373], [5.659, 1.081, 0.838], [0.332, 5.799, 5.553], [9.974, 7.193, 2.922], [7.969, 6.99, 0.759], [9.99, 10.189, 9.162], [2.135, 10.353, 8.689], [1.823, 1.377, 10.461], [7.526, 1.041, 2.684], [10.3, 2.535, 8.603], [10.712, 7.161, 0.643], [7.699, 2.465, 4.644], [2.669, 1.405, 5.004], [1.528, 5.816, 7.976], [1.208, 2.803, 1.484], [0.362, 0.481, 7.079], [3.205, 4.587, 10.201], [9.619, 3.148, 2.242], [9.121, 7.366, 6.109], [8.032, 3.634, 9.374], [3.169, 6.935, 5.098], [6.725, 10.712, 5.243], [4.943, 3.008, 10.843], [5.495, 4.776, 9.553], [4.952, 2.488, 4.85], [6.587, 9.597, 1.939], [8.089, 0.828, 10.389], [7.48, 8.698, 7.243], [4.903, 0.34, 3.176], [0.687, 3.113, 6.36], [8.706, 9.124, 0.277], [3.946, 7.416, 9.044], [6.899, 7.103, 3.576], [6.788, 4.438, 3.442], [0.925, 9.282, 0.852], [10.34, 4.057, 10.678], [4.966, 6.033, 2.088], [1.516, 0.484, 1.829], [9.176, 1.887, 6.328], [4.612, 8.477, 0.221], [6.12, 8.286, 9.333], [2.974, 4.641, 5.593], [2.472, 6.839, 0.805], [9.846, 5.173, 8.241], [10.484, 0.966, 4.127], [5.12, 3.975, 6.929], [0.95, 8.036, 9.653], [4.245, 0.854, 9.372], [0.987, 3.66, 3.923], [6.147, 2.099, 8.688], [0.184, 5.28, 1.99], [3.738, 9.487, 5.452], [6.882, 6.134, 7.78], [9.449, 3.993, 5.105], [5.033, 5.464, 4.72]], "Si": [[5.937, 5.846, 3.347], [7.211, 7.585, 8.388], [9.66, 3.899, 9.216], [2.618, 0.972, 9.126], [2.968, 8.439, 4.523], [6.148, 0.241, 2.193], [10.81, 3.822, 1.341], [9.243, 10.564, 10.53], [0.175, 4.207, 5.185], [10.626, 1.962, 7.13]], "Ti": [[0.031, 6.406, 7.286], [7.905, 2.964, 2.676], [7.015, 2.286, 10.375], [6.518, 4.387, 8.095], [3.914, 7.489, 1.566], [6.094, 3.717, 5.256], [0.538, 9.784, 8.069]], "Zr": [[2.414, 6.402, 9.66], [1.265, 1.707, 3.58], [10.394, 8.267, 4.7], [7.963, 8.262, 2.359], [8.551, 0.362, 4.694], [3.235, 2.808, 6.36], [4.807, 0.263, 5.151]]}}, "run_times": ["melt and quench on the learned potential PET-MAD-S 1.6 (with VASP's single points, to correct its pressure), 6 runs (102 atoms): 7,129 to 11,233 s each on 4 vCPUs (AMD EPYC).", "r²SCAN+rVV10 relaxation in VASP, 6 runs (102 atoms): 408 to 2,495 s each on 16 vCPUs (AMD EPYC).", "r²SCAN response to a field in VASP, 4 runs (102 atoms): 2,308 to 3,380 s each on 16 vCPUs (AMD EPYC).", "r²SCAN+rVV10 force constants in VASP, 4 runs (102 atoms): 789 to 1,081 s each on 16 vCPUs (AMD EPYC).", "r²SCAN+rVV10 elastic constants in VASP, 5 runs (102 atoms): 874 to 2,311 s each on 16 vCPUs (AMD EPYC).", "HSE06 levels in VASP, 4 runs (102 atoms): 138 to 273 s each on 16 vCPUs (AMD EPYC, Intel Xeon).", "r²SCAN optical spectrum in VASP, 4 runs (102 atoms): 538 to 968 s each on 16 vCPUs (AMD EPYC).", "r²SCAN+rVV10 elastic constants in VASP, with no result: 987 s on 16 vCPUs (AMD EPYC)."]}